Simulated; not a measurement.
{"material": "amorphous HfTiO₄ on GaP", "family": "amorphous insulators on silicon, germanium and other cubic channels", "design": {"channel": "GaP", "host": "Ti", "guest": "Hf", "share": 0.5, "nitrogen": 0}, "what": "one periodic stack of amorphous HfTiO₄ and GaP(001), with two interfaces", "formula": "Ga48Hf20Ti20O92P40", "method": "A stack is periodic, with two abrupt interfaces on GaP(001), and has no native oxide, interlayer, hydrogen or fixed charge. Both of the channel's faces end in Ga. The insulator has just enough extra anions to take the electrons of the faces' cut bonds. The insulator was melted and quenched between the faces by the learned potential PET-MAD, with every mass set to 25 u, under restraints that keep the channel whole, its back bonds free of anions, the anions apart and the film unpolarised. Then r²SCAN relaxed it for up to about eight steps at one k-point, with the channel's inner planes held, and lined up the two sides by the potentials at their atoms. The insulator's edges are medians over 6 cells of the glass alone, which PET-MAD quenched and r²SCAN relaxed. They are from PBE0 with 1/ε∞ of exact exchange, in one snapshot of PET-MAD's zero-point and 300 K vibrations. The channel's edges are HSE06's at r²SCAN's lattice, with the valence edge raised as spin–orbit coupling raises r²SCAN's. The code is our DFT code, but for the channel's lattice and spin–orbit shift and the glass's ε∞, which are VASP's.", "check_against_measurements": {"summary": "This method failed its check, against internal photoemission from one group on 12 channels and photoemission from seven groups on silicon. Between channels, a change in the insulator's conduction edge over the channel's valence edge was 0.68 eV off (root mean square), where 0.5 was allowed and predicting no change gives 0.70. A change of insulator was 0.69 eV off for electrons, against 0.64, and 0.87 for holes, against 0.92. Without silica, both were about twice as far off as predicting no change. Against internal photoemission, the conduction edges of insulators other than silica lay 0.5 eV too low on silicon, on average, and 0.5 eV too high on germanium. Barriers for holes were 0.7 eV too high on average, and Al₂O₃'s and HfO₂'s on silicon 0.9 to 2.3 eV too high. Nine of the alloy channels weren't compared, SiGe among them. The channel's gap, which the barrier for electrons subtracts, is unchecked, as are the density, the permittivity and the bonds.", "properties": {}}, "caveats": ["The potential feels no long-range field, and it sets where the ions near the interface end up, and so the interface's dipole. Melting eight pairs again in r²SCAN moved their mean barriers by up to 0.7 eV, and the standard errors leave that out.", "A stack has a gap if r²SCAN gives it over 0.3 eV at its one k-point. The others are averaged in, and the mean is unsound if they are the majority.", "By our own rule, a cell is partly crystallised if its cations' strongest Bragg peak is over half a perfect crystal's. Glassy ones have 0.15 to 0.4 of it, and some lie between.", "The hybrid's gaps of these glasses can miss those of real films by about 2 eV either way. Silica's is 9.9 eV against a measured 8.9 (Afanas'ev and Stesmans, 2000)."], "this_stack": {"electron_barrier_ev": 0.29, "hole_barrier_ev": 2.602, "r2scan_gap_at_one_k_point_ev": 1.502}, "mean_of_all_stacks": {"electron_barrier_ev": 0.524, "hole_barrier_ev": 2.368, "percent_with_a_gap": 100.0}, "partly_crystallised": false, "strongest_bragg_peak_of_the_cations": 0.275, "mean_atom_of_the_channel_faces": {"bonds_to_insulator_anions": 2.062, "bonds_to_insulator_cations": 0.0, "bonds_along_the_face": 0.0, "share_with_under_four_bonds": 0.0}, "largest_force_left_ev_angstrom": 0.077, "quench_ps": 14.1, "structure_from_learned_potential": {"lattice_angstrom": [[10.9, 0.0, 0.0], [0.0, 10.9, 0.0], [0.0, 0.0, 31.29]], "sites_fractional": [["Ga", 0.9945, 0.966, 0.4382], ["Ga", 0.257, 0.2582, 0.4343], ["Ga", 0.9753, 0.4742, 0.445], ["Ga", 0.2603, 0.7686, 0.4362], ["Ga", 0.4738, 0.9843, 0.4446], ["Ga", 0.7614, 0.2653, 0.4341], ["Ga", 0.4622, 0.4663, 0.4349], ["Ga", 0.7623, 0.7727, 0.4377], ["P", 0.1214, 0.3812, 0.3954], ["P", 0.3788, 0.1242, 0.3928], ["P", 0.1255, 0.87, 0.3898], ["P", 0.3723, 0.6252, 0.3943], ["P", 0.6191, 0.3761, 0.392], ["P", 0.8783, 0.1161, 0.3964], ["P", 0.6186, 0.8788, 0.3948], ["P", 0.8739, 0.6228, 0.398], ["Ga", 0.0007, 0.2476, 0.3515], ["Ga", 0.2514, 0.0031, 0.3487], ["Ga", 0.9957, 0.7434, 0.3494], ["Ga", 0.2458, 0.501, 0.3497], ["Ga", 0.5001, 0.2478, 0.3483], ["Ga", 0.7487, 0.9999, 0.3505], ["Ga", 0.503, 0.7487, 0.3499], ["Ga", 0.7481, 0.504, 0.3504], ["P", 0.125, 0.125, 0.3048], ["P", 0.375, 0.375, 0.3048], ["P", 0.125, 0.625, 0.3048], ["P", 0.375, 0.875, 0.3048], ["P", 0.625, 0.125, 0.3048], ["P", 0.875, 0.375, 0.3048], ["P", 0.625, 0.625, 0.3048], ["P", 0.875, 0.875, 0.3048], ["Ga", 0.0, 0.0, 0.2613], ["Ga", 0.25, 0.25, 0.2613], ["Ga", 0.0, 0.5, 0.2613], ["Ga", 0.25, 0.75, 0.2613], ["Ga", 0.5, 0.0, 0.2613], ["Ga", 0.75, 0.25, 0.2613], ["Ga", 0.5, 0.5, 0.2613], ["Ga", 0.75, 0.75, 0.2613], ["P", 0.125, 0.375, 0.2177], ["P", 0.375, 0.125, 0.2177], ["P", 0.125, 0.875, 0.2177], ["P", 0.375, 0.625, 0.2177], ["P", 0.625, 0.375, 0.2177], ["P", 0.875, 0.125, 0.2177], ["P", 0.625, 0.875, 0.2177], ["P", 0.875, 0.625, 0.2177], ["Ga", 0.0, 0.25, 0.1742], ["Ga", 0.25, 0.0, 0.1742], ["Ga", 0.0, 0.75, 0.1742], ["Ga", 0.25, 0.5, 0.1742], ["Ga", 0.5, 0.25, 0.1742], ["Ga", 0.75, 0.0, 0.1742], ["Ga", 0.5, 0.75, 0.1742], ["Ga", 0.75, 0.5, 0.1742], ["P", 0.125, 0.125, 0.1306], ["P", 0.375, 0.375, 0.1306], ["P", 0.125, 0.625, 0.1306], ["P", 0.375, 0.875, 0.1306], ["P", 0.625, 0.125, 0.1306], ["P", 0.875, 0.375, 0.1306], ["P", 0.625, 0.625, 0.1306], ["P", 0.875, 0.875, 0.1306], ["Ga", 0.0096, 0.9913, 0.0895], ["Ga", 0.2534, 0.2471, 0.09], ["Ga", 0.0006, 0.5039, 0.0876], ["Ga", 0.2518, 0.7509, 0.0839], ["Ga", 0.4986, 0.0008, 0.0864], ["Ga", 0.7496, 0.2469, 0.0888], ["Ga", 0.5037, 0.5002, 0.0837], ["Ga", 0.7564, 0.7385, 0.086], ["P", 0.1358, 0.3801, 0.0506], ["P", 0.3673, 0.1255, 0.0428], ["P", 0.1236, 0.8795, 0.0389], ["P", 0.3839, 0.6381, 0.038], ["P", 0.6281, 0.3578, 0.0418], ["P", 0.884, 0.1193, 0.0508], ["P", 0.6317, 0.8716, 0.0464], ["P", 0.8793, 0.6132, 0.0373], ["Ga", 0.9997, 0.2562, 0.0132], ["Ga", 0.2135, 0.043, 0.997], ["Ga", 0.9966, 0.7553, 0.995], ["Ga", 0.278, 0.4796, 0.0033], ["Ga", 0.4831, 0.2467, 0.9958], ["Ga", 0.7822, 0.9772, 0.0099], ["Ga", 0.535, 0.7604, 0.993], ["Ga", 0.7767, 0.4509, 0.9971], ["Ti", 0.191, 0.622, 0.694], ["Ti", 0.6173, 0.5867, 0.5186], ["Hf", 0.1202, 0.3149, 0.929], ["O", 0.1545, 0.0752, 0.6743], ["O", 0.9006, 0.1551, 0.6405], ["O", 0.6601, 0.3151, 0.6473], ["O", 0.7411, 0.4857, 0.5232], ["O", 0.9767, 0.9671, 0.8992], ["O", 0.0689, 0.5961, 0.7313], ["O", 0.7017, 0.0786, 0.9735], ["O", 0.8213, 0.3938, 0.8634], ["O", 0.0067, 0.4399, 0.5861], ["O", 0.6455, 0.7052, 0.5628], ["Hf", 0.5299, 0.51, 0.9375], ["Hf", 0.3882, 0.3999, 0.5351], ["Hf", 0.8471, 0.9759, 0.7699], ["Ti", 0.7443, 0.6424, 0.7507], ["O", 0.4882, 0.5243, 0.4896], ["O", 0.8841, 0.8616, 0.4679], ["O", 0.3128, 0.2754, 0.8037], ["Ti", 0.8568, 0.8648, 0.9126], ["O", 0.696, 0.489, 0.7299], ["Ti", 0.589, 0.5845, 0.832], ["O", 0.3351, 0.6021, 0.7202], ["Ti", 0.4515, 0.7954, 0.8956], ["O", 0.1322, 0.281, 0.6396], ["O", 0.0427, 0.2558, 0.8179], ["O", 0.656, 0.2201, 0.4758], ["Ti", 0.7516, 0.4467, 0.6696], ["O", 0.9243, 0.0939, 0.7319], ["O", 0.9651, 0.232, 0.8984], ["O", 0.178, 0.1685, 0.4748], ["O", 0.178, 0.4595, 0.9589], ["O", 0.3565, 0.3599, 0.4685], ["Hf", 0.0362, 0.7072, 0.7799], ["Ti", 0.7567, 0.815, 0.6735], ["Ti", 0.1755, 0.2065, 0.7795], ["O", 0.1882, 0.6832, 0.4801], ["O", 0.605, 0.7948, 0.6477], ["O", 0.0603, 0.461, 0.8878], ["O", 0.127, 0.2806, 0.7343], ["Ti", 0.6475, 0.0929, 0.8377], ["O", 0.7369, 0.5907, 0.8073], ["O", 0.1904, 0.0644, 0.8481], ["O", 0.5707, 0.485, 0.8765], ["O", 0.0682, 0.7097, 0.9446], ["Ti", 0.4633, 0.3233, 0.7889], ["O", 0.5823, 0.222, 0.8115], ["O", 0.7012, 0.1795, 0.8948], ["O", 0.0105, 0.9513, 0.8054], ["O", 0.1346, 0.7471, 0.8371], ["Hf", 0.4915, 0.943, 0.6296], ["Ti", 0.2448, 0.7911, 0.612], ["O", 0.3379, 0.8956, 0.4654], ["O", 0.1828, 0.7818, 0.6699], ["O", 0.8766, 0.3528, 0.4598], ["O", 0.698, 0.4092, 0.9448], ["O", 0.865, 0.8612, 0.9747], ["O", 0.9962, 0.553, 0.8173], ["O", 0.4297, 0.1351, 0.6282], ["O", 0.4634, 0.3415, 0.7328], ["O", 0.4144, 0.6533, 0.9225], ["Ti", 0.1602, 0.4159, 0.6046], ["O", 0.4007, 0.7363, 0.6125], ["O", 0.428, 0.9332, 0.7002], ["O", 0.4223, 0.4007, 0.9763], ["O", 0.7904, 0.9105, 0.5483], ["O", 0.6425, 0.0486, 0.6389], ["O", 0.2621, 0.2448, 0.9031], ["Ti", 0.9738, 0.4028, 0.8408], ["Ti", 0.2471, 0.0418, 0.5005], ["O", 0.48, 0.1504, 0.946], ["O", 0.6089, 0.9662, 0.4864], ["O", 0.4132, 0.0988, 0.4937], ["Hf", 0.2377, 0.9425, 0.7058], ["O", 0.2235, 0.0483, 0.7614], ["O", 0.6638, 0.7234, 0.485], ["O", 0.8248, 0.0898, 0.8242], ["O", 0.5802, 0.6987, 0.7495], ["O", 0.2696, 0.9966, 0.946], ["O", 0.8044, 0.6659, 0.6941], ["O", 0.8866, 0.7183, 0.8852], ["O", 0.5108, 0.0442, 0.8724], ["O", 0.2377, 0.5149, 0.5516], ["O", 0.4873, 0.4943, 0.7943], ["O", 0.8881, 0.3722, 0.6838], ["O", 0.9895, 0.0026, 0.574], ["Hf", 0.5574, 0.6303, 0.6141], ["O", 0.0908, 0.9512, 0.4895], ["Hf", 0.997, 0.0851, 0.8518], ["O", 0.1668, 0.8206, 0.7537], ["O", 0.2804, 0.3071, 0.5804], ["Hf", 0.5799, 0.1336, 0.5194], ["Hf", 0.0519, 0.6527, 0.886], ["O", 0.1554, 0.7776, 0.5639], ["Ti", 0.6459, 0.8577, 0.5297], ["O", 0.2335, 0.067, 0.5569], ["Hf", 0.9752, 0.8734, 0.5324], ["Hf", 0.2466, 0.1403, 0.6143], ["Ti", 0.1254, 0.6213, 0.5258], ["Hf", 0.8305, 0.0364, 0.6033], ["O", 0.524, 0.8743, 0.945], ["O", 0.9503, 0.6941, 0.5507], ["O", 0.6201, 0.6248, 0.9745], ["O", 0.325, 0.8808, 0.872], ["Ti", 0.8027, 0.3018, 0.9113], ["O", 0.7602, 0.5412, 0.6168], ["O", 0.5021, 0.5178, 0.5676], ["O", 0.115, 0.1797, 0.978], ["O", 0.0102, 0.521, 0.5017], ["O", 0.5382, 0.9402, 0.5668], ["O", 0.904, 0.3436, 0.9732], ["Ti", 0.5921, 0.2038, 0.6134], ["Hf", 0.8711, 0.536, 0.5636], ["Hf", 0.4975, 0.5213, 0.7252], ["O", 0.5473, 0.7352, 0.853], ["O", 0.1952, 0.5389, 0.6435], ["Hf", 0.5358, 0.8819, 0.7513], ["O", 0.3944, 0.8829, 0.7881], ["O", 0.8611, 0.8857, 0.64], ["Ti", 0.6082, 0.0451, 0.929], ["O", 0.8698, 0.7731, 0.7696], ["O", 0.6476, 0.9759, 0.7929], ["O", 0.7199, 0.9375, 0.8956], ["O", 0.7194, 0.9046, 0.7218], ["O", 0.2952, 0.9461, 0.6267], ["Hf", 0.331, 0.0772, 0.8961], ["O", 0.5071, 0.2687, 0.5588], ["Hf", 0.2259, 0.9072, 0.8124], ["O", 0.7053, 0.152, 0.5708], ["O", 0.5528, 0.5295, 0.6656], ["Hf", 0.0015, 0.2121, 0.6871]]}, "structure_after_r2scan": {"lattice_angstrom": [[10.9, 0.0, 0.0], [0.0, 10.9, 0.0], [0.0, 0.0, 31.29]], "sites_fractional": [["Ga", 0.9958, 0.9684, 0.4369], ["Ga", 0.2582, 0.2599, 0.4323], ["Ga", 0.9741, 0.476, 0.4438], ["Ga", 0.2599, 0.7704, 0.4345], ["Ga", 0.4735, 0.9877, 0.4422], ["Ga", 0.7602, 0.2643, 0.4329], ["Ga", 0.4613, 0.4662, 0.4337], ["Ga", 0.7621, 0.7759, 0.4361], ["P", 0.1213, 0.3838, 0.3947], ["P", 0.3801, 0.1265, 0.3912], ["P", 0.1254, 0.8718, 0.3885], ["P", 0.3728, 0.6261, 0.3933], ["P", 0.6191, 0.3776, 0.3914], ["P", 0.8782, 0.1163, 0.3957], ["P", 0.6181, 0.88, 0.3934], ["P", 0.8735, 0.6244, 0.3972], ["Ga", 0.0007, 0.2483, 0.3514], ["Ga", 0.252, 0.0038, 0.3481], ["Ga", 0.9959, 0.7439, 0.349], ["Ga", 0.2466, 0.5017, 0.3492], ["Ga", 0.5017, 0.2495, 0.3475], ["Ga", 0.7492, 0.0002, 0.3498], ["Ga", 0.503, 0.7488, 0.3492], ["Ga", 0.7488, 0.5045, 0.35], ["P", 0.125, 0.125, 0.3048], ["P", 0.375, 0.375, 0.3048], ["P", 0.125, 0.625, 0.3048], ["P", 0.375, 0.875, 0.3048], ["P", 0.625, 0.125, 0.3048], ["P", 0.875, 0.375, 0.3048], ["P", 0.625, 0.625, 0.3048], ["P", 0.875, 0.875, 0.3048], ["Ga", 0.0, 0.0, 0.2613], ["Ga", 0.25, 0.25, 0.2613], ["Ga", 0.0, 0.5, 0.2613], ["Ga", 0.25, 0.75, 0.2613], ["Ga", 0.5, 0.0, 0.2613], ["Ga", 0.75, 0.25, 0.2613], ["Ga", 0.5, 0.5, 0.2613], ["Ga", 0.75, 0.75, 0.2613], ["P", 0.125, 0.375, 0.2177], ["P", 0.375, 0.125, 0.2177], ["P", 0.125, 0.875, 0.2177], ["P", 0.375, 0.625, 0.2177], ["P", 0.625, 0.375, 0.2177], ["P", 0.875, 0.125, 0.2177], ["P", 0.625, 0.875, 0.2177], ["P", 0.875, 0.625, 0.2177], ["Ga", 0.0, 0.25, 0.1742], ["Ga", 0.25, 0.0, 0.1742], ["Ga", 0.0, 0.75, 0.1742], ["Ga", 0.25, 0.5, 0.1742], ["Ga", 0.5, 0.25, 0.1742], ["Ga", 0.75, 0.0, 0.1742], ["Ga", 0.5, 0.75, 0.1742], ["Ga", 0.75, 0.5, 0.1742], ["P", 0.125, 0.125, 0.1306], ["P", 0.375, 0.375, 0.1306], ["P", 0.125, 0.625, 0.1306], ["P", 0.375, 0.875, 0.1306], ["P", 0.625, 0.125, 0.1306], ["P", 0.875, 0.375, 0.1306], ["P", 0.625, 0.625, 0.1306], ["P", 0.875, 0.875, 0.1306], ["Ga", 0.007, 0.9938, 0.089], ["Ga", 0.2516, 0.2487, 0.0892], ["Ga", 0.9991, 0.5053, 0.0872], ["Ga", 0.2502, 0.753, 0.0839], ["Ga", 0.496, 0.003, 0.0862], ["Ga", 0.7465, 0.2498, 0.0884], ["Ga", 0.5022, 0.5018, 0.0833], ["Ga", 0.7542, 0.7404, 0.0857], ["P", 0.1342, 0.3826, 0.049], ["P", 0.3657, 0.1277, 0.0408], ["P", 0.1221, 0.8832, 0.0379], ["P", 0.382, 0.6403, 0.0369], ["P", 0.6257, 0.36, 0.0399], ["P", 0.8805, 0.1225, 0.0498], ["P", 0.6284, 0.8742, 0.0456], ["P", 0.8768, 0.6157, 0.0361], ["Ga", 0.996, 0.259, 0.012], ["Ga", 0.2094, 0.0474, 0.9953], ["Ga", 0.9908, 0.7626, 0.9946], ["Ga", 0.275, 0.4834, 0.0011], ["Ga", 0.4805, 0.2493, 0.993], ["Ga", 0.7752, 0.9836, 0.0086], ["Ga", 0.5297, 0.7661, 0.9917], ["Ga", 0.7759, 0.4528, 0.9953], ["Ti", 0.1883, 0.6318, 0.6915], ["Ti", 0.6163, 0.5905, 0.517], ["Hf", 0.1125, 0.3235, 0.9289], ["O", 0.1589, 0.0752, 0.672], ["O", 0.9043, 0.1612, 0.6372], ["O", 0.6607, 0.3221, 0.6449], ["O", 0.7415, 0.4905, 0.5205], ["O", 0.9724, 0.9745, 0.8972], ["O", 0.0655, 0.6044, 0.7283], ["O", 0.6892, 0.0845, 0.9728], ["O", 0.8125, 0.3978, 0.8608], ["O", 0.0077, 0.4406, 0.5833], ["O", 0.644, 0.7103, 0.5608], ["Hf", 0.5251, 0.5163, 0.9359], ["Hf", 0.3884, 0.4053, 0.5339], ["Hf", 0.8435, 0.9841, 0.7684], ["Ti", 0.7413, 0.6488, 0.7487], ["O", 0.4875, 0.5272, 0.4879], ["O", 0.8844, 0.8636, 0.4657], ["O", 0.3083, 0.2897, 0.8017], ["Ti", 0.8572, 0.8676, 0.9122], ["O", 0.6947, 0.4958, 0.7281], ["Ti", 0.5852, 0.5927, 0.832], ["O", 0.3341, 0.6112, 0.7165], ["Ti", 0.443, 0.7984, 0.8938], ["O", 0.131, 0.2845, 0.638], ["O", 0.0363, 0.2642, 0.8146], ["O", 0.6518, 0.2176, 0.4735], ["Ti", 0.7505, 0.4535, 0.6679], ["O", 0.921, 0.0985, 0.7292], ["O", 0.9606, 0.2418, 0.8949], ["O", 0.1729, 0.1613, 0.4683], ["O", 0.1749, 0.4707, 0.9561], ["O", 0.3555, 0.3612, 0.4674], ["Hf", 0.0324, 0.7118, 0.7779], ["Ti", 0.7556, 0.8232, 0.672], ["Ti", 0.1719, 0.2165, 0.7781], ["O", 0.1843, 0.6831, 0.4774], ["O", 0.6072, 0.8013, 0.6442], ["O", 0.0505, 0.4695, 0.8865], ["O", 0.1275, 0.2855, 0.7314], ["Ti", 0.6431, 0.1044, 0.8356], ["O", 0.7305, 0.6004, 0.8052], ["O", 0.1853, 0.0736, 0.8459], ["O", 0.5657, 0.4886, 0.8749], ["O", 0.0515, 0.7248, 0.9413], ["Ti", 0.46, 0.3369, 0.7881], ["O", 0.5805, 0.2336, 0.8086], ["O", 0.6988, 0.1836, 0.8929], ["O", 0.0071, 0.9609, 0.8034], ["O", 0.1293, 0.7528, 0.8347], ["Hf", 0.4924, 0.9495, 0.6273], ["Ti", 0.2465, 0.7964, 0.6095], ["O", 0.3373, 0.8987, 0.4625], ["O", 0.1873, 0.7918, 0.6677], ["O", 0.8786, 0.3509, 0.4571], ["O", 0.6946, 0.416, 0.9428], ["O", 0.8605, 0.8691, 0.9739], ["O", 0.9905, 0.5558, 0.8142], ["O", 0.4307, 0.1403, 0.6257], ["O", 0.4615, 0.352, 0.732], ["O", 0.4042, 0.6549, 0.9186], ["Ti", 0.1597, 0.4197, 0.6036], ["O", 0.4009, 0.7377, 0.6104], ["O", 0.4282, 0.9401, 0.6967], ["O", 0.4191, 0.4046, 0.9737], ["O", 0.7902, 0.9161, 0.5454], ["O", 0.6437, 0.0545, 0.6361], ["O", 0.2507, 0.2514, 0.9011], ["Ti", 0.9669, 0.408, 0.8395], ["Ti", 0.2456, 0.044, 0.498], ["O", 0.4722, 0.1555, 0.9419], ["O", 0.6067, 0.9674, 0.4841], ["O", 0.4108, 0.1016, 0.4911], ["Hf", 0.2394, 0.9487, 0.7069], ["O", 0.2195, 0.0586, 0.7603], ["O", 0.6631, 0.726, 0.4829], ["O", 0.8211, 0.0978, 0.822], ["O", 0.5784, 0.7082, 0.7453], ["O", 0.2607, 0.0022, 0.9432], ["O", 0.8002, 0.6719, 0.6914], ["O", 0.8814, 0.7274, 0.8798], ["O", 0.5085, 0.0534, 0.8693], ["O", 0.2368, 0.5174, 0.5491], ["O", 0.4841, 0.5081, 0.7926], ["O", 0.8867, 0.3762, 0.6819], ["O", 0.9893, 0.0069, 0.5714], ["Hf", 0.5588, 0.6348, 0.6124], ["O", 0.0919, 0.9491, 0.488], ["Hf", 0.9925, 0.0935, 0.8506], ["O", 0.1588, 0.8287, 0.7518], ["O", 0.2825, 0.3146, 0.5804], ["Hf", 0.5764, 0.1344, 0.5181], ["Hf", 0.0452, 0.6597, 0.8839], ["O", 0.1561, 0.7795, 0.5614], ["Ti", 0.6458, 0.861, 0.5275], ["O", 0.2288, 0.0825, 0.5535], ["Hf", 0.9749, 0.8757, 0.5308], ["Hf", 0.2472, 0.1452, 0.6121], ["Ti", 0.1247, 0.624, 0.5241], ["Hf", 0.8314, 0.0418, 0.6008], ["O", 0.515, 0.8794, 0.9423], ["O", 0.9488, 0.6968, 0.5494], ["O", 0.6158, 0.6377, 0.9689], ["O", 0.3222, 0.8896, 0.8687], ["Ti", 0.7976, 0.3075, 0.9096], ["O", 0.7601, 0.5443, 0.6145], ["O", 0.5023, 0.5225, 0.566], ["O", 0.1108, 0.1849, 0.9759], ["O", 0.0058, 0.5243, 0.5006], ["O", 0.5379, 0.9471, 0.5643], ["O", 0.9029, 0.3468, 0.97], ["Ti", 0.5926, 0.2094, 0.6114], ["Hf", 0.8724, 0.5379, 0.561], ["Hf", 0.4954, 0.5314, 0.7235], ["O", 0.5403, 0.7451, 0.85], ["O", 0.1911, 0.5486, 0.641], ["Hf", 0.5332, 0.8904, 0.7493], ["O", 0.3835, 0.8897, 0.782], ["O", 0.8602, 0.8908, 0.6374], ["Ti", 0.6035, 0.0452, 0.9271], ["O", 0.8681, 0.7806, 0.7663], ["O", 0.6415, 0.9863, 0.7906], ["O", 0.7179, 0.9399, 0.8964], ["O", 0.7159, 0.9153, 0.7193], ["O", 0.2988, 0.9512, 0.6188], ["Hf", 0.3271, 0.0869, 0.8954], ["O", 0.5062, 0.2726, 0.5564], ["Hf", 0.2186, 0.9151, 0.8112], ["O", 0.7054, 0.1573, 0.5685], ["O", 0.5518, 0.5337, 0.664], ["Hf", 0.9996, 0.2173, 0.6853]]}, "definitions": "The barrier for holes is the channel's valence edge less the insulator's, and that for electrons is the insulator's conduction edge less the channel's. By our own rule, the glass's valence edge passes over one filled level for every 20 anions, which in oxides usually puts it 0.2 to 0.7 eV under the highest, and with nitrogen can put it further. Its conduction edge passes over up to as many empty levels that are spread over fewer than ten atoms.", "run_times": ["r²SCAN and HSE06 on the channel's crystal in our DFT code (8 atoms): 15 s on 16 vCPUs (AMD EPYC).", "melt, quench and vibrations of the glass with PET-MAD, 6 runs (102 atoms): 2,140 to 2,190 s each on 4 vCPUs (AMD EPYC).", "r²SCAN relaxation of the glass in our DFT code, 6 runs (102 atoms): 198 to 529 s each on 16 vCPUs (AMD EPYC, Intel Xeon).", "levels of the glass in our DFT code, once with HSE06 and twice with dielectric-dependent PBE0, 6 runs (102 atoms): 435 to 1,007 s each on 16 vCPUs (AMD EPYC, Intel Xeon).", "melt and quench of the insulator on the channel with PET-MAD, 10 runs (220 atoms): 542 to 1,390 s each on 16 vCPUs (AMD EPYC, Intel Xeon).", "r²SCAN relaxation of the stack in our DFT code, 10 runs (220 atoms): 219 to 603 s each on 16 vCPUs (AMD EPYC, Intel Xeon)."]}